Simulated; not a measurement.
{"formula": "BiScRuO6", "space_group": "P-31c", "property": "relaxed structure and formation energy", "method": {"name": "r²SCAN", "program": "dft", "known_error": "On oxides and halides in our tests, it missed measured formation enthalpies by 0.07 eV per atom and volumes by 1% on average. Its competing phases and elements may have used one too. Put on one zero, their energies agreed within 0.13 meV per atom in nine of ten, but about one magnetic run in fifty ended in another state."}, "notes": ["A learned potential took the relaxation's first steps, and DFT finished it. No distortion of lower symmetry was looked for, except any that an order of spins or orbitals brings, so the crystal may be unstable against one.", "The values with spin–orbit coupling rest on a further run, with no atom moved and the spins started along c. All the others leave it out. In our tests on four compounds of Pb, formation energies lay 0.12 eV per atom below measured enthalpies on average without the coupling, and 0.03 below with it.", "The hull is built from a list of measured and predicted phases of these elements, in the same method. Most of those were relaxed by a learned potential and then loosely by DFT, which in a few left the potential's cell as it was.", "In our tests the cohesive energies of 22 transition metals missed by 0.4 eV per atom on average, and a compound carries its elements' errors in proportion.", "Without spin–orbit coupling, which lowers free atoms of Tl, Pb, Bi and Po, the cohesive energy is too high.", "The states at the Fermi level are averaged over about 0.1 eV.", "Our list of phases has no other structure of this formula, so none was compared.", "Without a U, r²SCAN can turn an insulating oxide or halide with moments into a metal.", "The magnetic orders were compared without spin–orbit coupling, which is strong on Ru, and can change which is lowest.", "r²SCAN can give a metal moments that are too large, or that the real one lacks, and can choose the wrong order."], "values": {"formation_energy_eV_per_atom": -1.822, "energy_above_hull_meV_per_atom": 46, "cohesive_energy_eV_per_atom": 5.12, "band_gap_eV": 0.0, "states_at_fermi_level_per_eV_per_atom": 0.12, "unenhanced_sommerfeld_coefficient_mJ_per_K2_per_mol_of_atoms": 0.29, "density_g_per_cm3": 6.64, "volume_Å3_per_atom": 12.54, "magnetic_order": "ferromagnetic", "kind_of_order_is_decided_in_this_method": true, "net_moment_μB_per_formula_unit": 2.16, "formation_energy_with_spin_orbit_eV_per_atom": -1.766, "band_gap_with_spin_orbit_eV": 0.0, "states_at_fermi_level_with_spin_orbit_per_eV_per_atom": 0.12, "dimensions_of_bonding": 3, "is_polar": false, "nearest_neighbours_Å": {"Ru–O": 1.94, "Sc–O": 2.08, "Bi–O": 2.27}, "neighbours": {"Bi": "6 O at 2.27 Å [BiO₆ octahedron]", "Sc": "6 O at 2.08 Å [ScO₆ octahedron, angles 79 to 95°]", "Ru": "6 O at 1.94 Å [RuO₆ octahedron, angles 86 to 92°]", "O": "1 Ru at 1.94 Å, 1 Sc at 2.08 Å and 1 Bi at 2.27 Å"}, "shortest_distances_of_other_pairs_Å": {"Sc–Ru": 3.03, "Bi–Sc": 3.84, "Bi–Ru": 3.84}, "lowest_mixture_of_other_formulas": [{"formula": "BiRuO4", "space_group": "P2_1/c", "share_of_atoms": 0.667, "formation_energy_eV_per_atom": -1.193, "structure_is_from": "Alexandria"}, {"formula": "Sc2O3", "space_group": "Ia-3", "share_of_atoms": 0.278, "formation_energy_eV_per_atom": -3.857, "structure_is_from": "the Materials Project"}, {"formula": "O2", "space_group": "C2/m", "share_of_atoms": 0.056, "formation_energy_eV_per_atom": -0.028, "structure_is_from": "the Materials Project"}], "energy_above_that_mixture_meV_per_atom": 46}, "structure": {"cell": {"a": 5.252, "c": 9.449}, "sites": [["Bi", "2b", 0, 0, 0], ["Sc", "2c", "1/3", "2/3", 0.25], ["Ru", "2d", "2/3", "1/3", 0.25], ["O", "12i", 0.0206, 0.3683, 0.635]], "relaxed_in": "r²SCAN", "before_relaxation": {"source": "a calculated one from the Alexandria database", "space_group": "P-31c", "cell": {"a": 5.317, "c": 9.718}, "sites": [["Bi", "2b", 0, 0, 0], ["Sc", "2c", "1/3", "2/3", 0.25], ["Ru", "2d", "2/3", "1/3", 0.25], ["O", "12i", 0.0209, 0.3711, 0.6372]]}}, "notes_on_the_results": {"notes": ["Through its 6 O, Bi shares corners with 6 Sc and 6 Ru. Through its 6 O, Sc shares edges with 3 Ru, and corners with 6 Bi. Through its 6 O, Ru shares edges with 3 Sc, and corners with 6 Bi.", "The formation energy is relative to rhombohedral Bi, hcp Sc (ferromagnetic in r²SCAN, unlike the real metal; the moments lower that metal by about 40 meV per Sc atom), hcp Ru and O₂ molecules.", "Its electrons could fill whole bands, but these overlap the next by at least 1.08 eV."]}, "run_times": {"relaxation_and_ground_state": ["The learned potential PET-MAD, first guess at the structure, which DFT may not use (18 atoms): 20 s on 4 vCPUs (AMD EPYC).", "r²SCAN single point, 4 runs (18 atoms): from 11 s (150 k-points, light settings) to 32 s (150 k-points, spin-polarised, light settings) on 4 vCPUs (AMD EPYC), summing to 77 s.", "r²SCAN single point, 7 runs (spin-polarised): from 9 s (18 atoms, 192 k-points, light settings) to 70 s (36 atoms, 300 k-points) on 16 vCPUs (AMD EPYC), summing to 3.8 min.", "r²SCAN relaxation, 2 runs (spin-polarised): 17 s (18 atoms, 196 k-points, 6 steps) and 44 s (36 atoms, 90 k-points, 5 steps) on 16 vCPUs (AMD EPYC).", "r²SCAN single point with band energies (18 atoms, 600 k-points, bands at 144 k-points, spin-polarised): 39 s on 16 vCPUs (AMD EPYC).", "r²SCAN single point with density of states (18 atoms, 108 k-points, 864-point k-mesh for the density of states, spin-polarised): 17 s on 16 vCPUs (AMD EPYC).", "r²SCAN+SOC single point with density of states (18 atoms, 108 k-points, 864-point k-mesh for the density of states): 2.2 min on 16 vCPUs (AMD EPYC).", "Together these used 2.2 vCPU-hours."]}}